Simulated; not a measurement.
{"series": "[CH3][N]1[Si]2[N]([CH3])[C]12[CH3]* → cyclo[C(CH3)N(CH3)SiN(CH3)]*, on the clean faces of conductors", "what_changes": "the face", "about": "These values are gathered from the members' own records, and the series may have further members that aren't given here. A pair of members is compared in the methods that have both. The methods disagree on it if two put it in opposite orders, each by more than any stated margin, and it's otherwise too close to tell if one is within that margin. Signs are counted likewise. A percentage is null where the mean size is within the margin. Agreement between methods doesn't show that they're right.", "quantities": [{"quantity": "the reaction's energy, in eV", "methods_and_checks": ["Plane-wave PAW DFT. rev-vdW-DF2 made the structures and vibrations, from starts that learned potentials proposed, and r²SCAN+rVV10, optB88-vdW and RPBE are single points on those structures. optB88-vdW is close kin to rev-vdW-DF2, so their agreement shows little, and RPBE has no dispersion, so it binds large fragments too weakly. A star marks what is adsorbed. Each fragment is alone in its cell on a clean face, where a film that grows is crowded and rough. Energies are electronic, with no zero-point energy unless they say so. Against 9 binding energies of H, O and small molecules on Ru, Rh and Ir, derived from measurements, the mean absolute error was 0.33 eV (29% of the mean size) in rev-vdW-DF2, 0.49 (43%) in r²SCAN+rVV10, 0.33 (29%) in optB88-vdW and 0.29 (25%) in RPBE. In rev-vdW-DF2, all of them were too strong. RPBE's error is mostly that of NH₃ and two alkanes, which it binds too weakly or not at all. In rev-vdW-DF2, 7 differences between them of over 0.2 eV (0.61 on average) were 25% off, and 100% had the right sign. So rev-vdW-DF2 missed our pass mark (0.2 eV and 25%, with differences under 50% off and 85% right in sign). Trends between faces are barely tested. No measured case had a halogen, a precursor or a large ligand, or was on Mo or a compound."], "members": [{"member": "Co(0001)", "rev-vdW-DF2": 0.31, "r²SCAN+rVV10": 0.41, "optB88-vdW": 0.35, "RPBE": 1.37}, {"member": "Ir(111)", "rev-vdW-DF2": 0.4, "r²SCAN+rVV10": 0.39, "optB88-vdW": 0.5, "RPBE": 1.43}, {"member": "Ni(111)", "rev-vdW-DF2": 0.43, "r²SCAN+rVV10": 0.35, "optB88-vdW": 0.45, "RPBE": 1.4}, {"member": "NiSi(010)", "rev-vdW-DF2": 0.0, "r²SCAN+rVV10": -0.05, "optB88-vdW": 0.08, "RPBE": 0.86}, {"member": "Ru(10-11)", "rev-vdW-DF2": 0.0, "r²SCAN+rVV10": 0.0, "optB88-vdW": 0.0, "RPBE": 0.0}], "agreement": {"margin": 0.05, "all methods but RPBE": {"on_each_member's_sign": {"agree": 3, "disagree": 0, "too_close_to_tell": 2}, "on_each_pair's_order": {"agree": 6, "too_close_to_tell": 3}}, "all methods": {"on_each_member's_sign": {"agree": 3, "disagree": 0, "too_close_to_tell": 2}, "on_each_pair's_order": {"agree": 6, "too_close_to_tell": 3}}, "r²SCAN+rVV10 against rev-vdW-DF2": {"on_each_member's_sign": {"agree": 3, "disagree": 0, "too_close_to_tell": 2}, "on_each_pair's_order": {"agree": 6, "too_close_to_tell": 3}, "mean_difference": -0.008, "mean_absolute_difference_as_percent_of_the_mean_size": 21.1, "mean_absolute_difference_in_changes_between_members_as_percent_of_their_mean_size": 32.5}, "optB88-vdW against rev-vdW-DF2": {"on_each_member's_sign": {"agree": 3, "disagree": 0, "too_close_to_tell": 2}, "on_each_pair's_order": {"agree": 8, "disagree": 0, "too_close_to_tell": 2}, "mean_difference": 0.048, "mean_absolute_difference_as_percent_of_the_mean_size": 21.1, "mean_absolute_difference_in_changes_between_members_as_percent_of_their_mean_size": 20.6}, "RPBE against rev-vdW-DF2": {"on_each_member's_sign": {"agree": 3, "disagree": 0, "too_close_to_tell": 2}, "on_each_pair's_order": {"agree": 7, "disagree": 0, "too_close_to_tell": 3}, "mean_difference": 0.784, "mean_absolute_difference_as_percent_of_the_mean_size": 343.9, "mean_absolute_difference_in_changes_between_members_as_percent_of_their_mean_size": 181.7}}}, {"quantity": "the barrier, as the rise from the reactants to the highest of them, the top and the products, in eV", "methods_and_checks": ["Plane-wave PAW DFT. rev-vdW-DF2 made the structures and vibrations, from starts that learned potentials proposed, and r²SCAN+rVV10, optB88-vdW and RPBE are single points on those structures. optB88-vdW is close kin to rev-vdW-DF2, so their agreement shows little, and RPBE has no dispersion, so it binds large fragments too weakly. A star marks what is adsorbed. Each fragment is alone in its cell on a clean face, where a film that grows is crowded and rough. Energies are electronic, with no zero-point energy unless they say so. Against 15 barriers of small molecules on Ru, Rh, Ir and NiAl, derived from measurements (three are those of functionals that match molecular beams, one of them RPBE), the mean absolute error was 0.41 eV (46% of the mean size) in rev-vdW-DF2, 0.50 (55%) in r²SCAN+rVV10, 0.35 (39%) in optB88-vdW and 0.16 (18%) in RPBE. On average rev-vdW-DF2 put the 7 from the gas 0.56 eV (77%) too low, the 5 splittings on the surface 0.29 eV (31%) too low and the 3 recombinations 0.28 eV (22%) too high. In rev-vdW-DF2, 29 differences between them of over 0.2 eV (0.87 on average) were 58% off, and 86% had the right sign. So rev-vdW-DF2 missed our pass mark (0.2 eV and 25%, with differences under 50% off and 85% right in sign). RPBE met it. Trends between faces are barely tested. No measured case had a halogen, a precursor or a large ligand, or was on Mo or a silicide."], "members": [{"member": "Co(0001)", "note": "The Si–C distance is already 2.46 Å in the minimum before this saddle, which is past what counts as a bond. Further bonds part past its top.", "r²SCAN+rVV10": 0.66, "optB88-vdW": 0.7, "RPBE": 1.71}, {"member": "Ir(111)", "note": "The Si–C distance is already 2.51 Å in the minimum before this saddle, which is past what counts as a bond. Further bonds part past its top.", "r²SCAN+rVV10": 1.07, "optB88-vdW": 1.09, "RPBE": 2.03}, {"member": "Ni(111)", "note": "The Si–C distance is already 2.47 Å in the minimum before this saddle, which is past what counts as a bond. Further bonds part past its top.", "r²SCAN+rVV10": 0.75, "optB88-vdW": 0.87, "RPBE": 1.85}, {"member": "NiSi(010)", "note": "Further bonds part past its top.", "rev-vdW-DF2": 0.31, "r²SCAN+rVV10": 0.34, "optB88-vdW": 0.31, "RPBE": 0.86}, {"member": "Ru(10-11)", "note": "The Si–C distance is already 2.50 Å in the minimum before this saddle, as such a bond is stretched in the reactant too. Further bonds part past its top. ", "rev-vdW-DF2": 0.17, "r²SCAN+rVV10": 0.18, "optB88-vdW": 0.18, "RPBE": 0.16}]}]}